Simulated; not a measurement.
{"formula": "PdTiO4", "space_group": "I4_1md", "property": "point defect", "of": {"defect": "O vacancy", "site": ["O", "8b", 0, 0.305, 0.5038]}, "method": {"name": "r²SCAN supercell at one k-point, searched from several starting structures in PBEsol, corrected for its size, and set against HSE06's band edges", "program": "VASP 6.6.1, with our DFT code for the band edges and the permittivity, and pydefect 0.10.1 for the correction", "known_error": "Seven anion vacancies' levels were 0.6 eV from measured ones on average; formation energies were 0.5 eV off for Schottky and Frenkel pairs, nearly all in halides, and a like calculation of neutral oxygen vacancies was 0.8 eV off."}, "caution": "Some of these results are doubtful; see the notes after them.", "structure": {"cell": {"a": 6.477, "c": 6.044}, "sites": [["Pd", "4a", 0, 0, 0], ["Ti", "4a", 0, 0, 0.4919], ["O", "8b", 0, 0.305, 0.5038], ["O", "8b", 0, 0.306, 0.99]], "relaxed_in": "r²SCAN", "starting_structure": "a calculated one from the Alexandria database"}, "values": {"host_band_gap_eV": 2.16, "stable_charges": [1, 0], "further_charges_may_be_stable": true, "transition_levels": [{"charges": "+1/0", "above_valence_band_eV": 1.41, "below_conduction_band_eV": 0.75}], "formation_energy_with_fermi_level_at_valence_band_top_eV": {"+1": 0.32, "0": 1.73}, "formation_energy_with_fermi_level_in_mid_gap_eV": 1.4, "growth_for_these_energies": {"chemical_potentials_from_elements_at_0_K_eV": {"O": -0.14}, "in_equilibrium_with": ["the phases into which the crystal would decompose, in its place", "solid PdO₂ (structure by analogy)", "solid Pd₂O₃ from OQMD"]}, "unpaired_electrons": {"+1": 1, "0": 0}, "capture_of_a_carrier": {"charge_before": 0, "captures": "hole", "zero_phonon_line_eV": 1.41, "relaxation_energy_eV": 0.5, "mean_phonon_energy_meV": 27, "huang_rhys_factor": 18.5, "classical_barrier_to_nonradiative_capture_eV": 0.41, "emission_peak_if_radiative_eV": 0.91, "emission_width_at_300_K_eV": 0.4}}, "ground_state": {"method": "r²SCAN", "program": "our DFT code", "energy_above_hull_meV_per_atom": 27, "magnetic_order": "none"}, "notes_on_the_results": {"notes": ["Charges from +2 to 0 were calculated, in a supercell of 96 atoms whose images lie 11.0 Å apart. There, at one mean-value k-point, away from Γ, VASP relaxed six defect structures with PBEsol, and then, with r²SCAN, the best at each charge that the defect held. A relaxation stops, often at its first step in the second functional, once it is predicted to gain under 4 meV more in the first or 8 meV in the second, and that gain is counted. One that runs out of steps may have up to 50 meV left. The size correction (after Kumagai and Oba) uses a static permittivity of 30 to 51 by axis. Of two sites it is on the one that is lowest at a charge of +2, by 0.27 eV in PBEsol. Its other charges were started only there, and on another site its levels may differ.", "Aligned by the mean electrostatic potential, HSE06's valence-band top lies 0.95 eV below r²SCAN's, and its conduction-band bottom 0.40 eV above r²SCAN's, whose gap is 0.81 eV with the supercell's settings. Unless it is said below, a deep level stays put while those edges move, so its depth changes by that edge's shift.", "At a charge of +1, with one unpaired electron and 79% of the atoms' spin on one Pd and one O, its 2 nearest Ti (at first 1.91 to 1.98 Å away) move about 0.3 Å outwards, and its nearest Pd (at first 1.99 Å away) moves about 0.05 Å inwards. At a charge of 0, its 2 nearest Ti (at first 1.91 to 1.98 Å away) move about 0.25 Å outwards, and its nearest Pd (at first 1.99 Å away) moves about 0.2 Å inwards.", "By these energies the crystal can't form from O₂ at 1000 K and 1 bar (−1.10 eV for O), so, of the growths that its competing phases allow, the one that needs the least of that gas is taken, whether or not it is the best. These energies put the crystal 27 meV per atom above its competing phases of other formulas, which is within the functional's error, so it is taken as level with them, which narrows the chemical potentials' range or fixes them.", "At a charge of 0 the defect can capture a hole from the valence-band top, which frees 1.41 eV. The atoms then move, by 2.0 amu^½ Å in mass-weighted distance, and give 0.50 eV to phonons, so the emission peaks at 0.91 eV. Of that relaxation, 0.12 eV is the correction for the cell's size, mostly for the ions' polarisation beyond it. The motion and its forces are only those within the cell. By the forces that set off that motion, the phonons' mean energy is 27 meV, and so the Huang–Rhys factor is 18. That makes the band 0.27 eV wide at half its height in the cold, and 0.40 eV at 300 K. The two states' parabolas cross 0.41 eV up, which is the classical barrier to capture without light. Any error in HSE06's gap passes into these energies. Stiff modes rule the phonons' mean energy, so the Huang–Rhys factor is a lower bound. In our tests in GaN, this method's emission peaks were 0.15 to 0.9 eV too low.", "No run was made at a negative charge, since the search stops where PBEsol shows no level of the defect's own for more electrons, so such a state isn't ruled out.", "The remaining notes are on the crystal's structure and ground state.", "In our tests on compounds of Rh, Ir, Pd, Pt or Au with oxygen or a halogen, so narrow a gap in r²SCAN was typically 45 to 65% narrower than HSE06's, which may itself be too wide."]}, "run_times": {"this_property": ["Our DFT code, r²SCAN single point (12 atoms, 72 k-points): 9 s on 4 vCPUs (Intel Xeon).", "Our DFT code, HSE06 single point with band energies (12 atoms, 5×5×5 k-mesh, bands at 5 k-points): 54 s on 16 vCPUs (Intel Xeon).", "Our DFT code, r²SCAN single point with band energies (12 atoms, 192 k-points, bands at 4 k-points): 11 s on 4 vCPUs (Intel Xeon).", "Our DFT code, r²SCAN DFPT Γ-point phonons, permittivity and Born charges with their ground state (12 atoms, 192 k-points, further k-points of its own for the field's response): 56 s on 16 vCPUs (Intel Xeon).", "pydefect, finite-size charge corrections, 7 runs: 2 to 3 s each on 4 vCPUs, summing to 17 s.", "Its runs, timed or not, include those on the perfect crystal, and any on an element, but not those behind its hull of competing phases."]}}